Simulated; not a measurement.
{"formula": "CaZr2TeO8", "space_group": "Cmmm", "property": "point defect", "of": {"defect": "interstitial H"}, "method": {"name": "HSE06 supercell at one k-point, with the atoms held where r²SCAN left them after a search in PBEsol, and corrected for its size", "program": "VASP 6.6.1, with our DFT code for the band gap and the permittivities, and pydefect 0.10.1 for the correction"}, "notes": ["Charges from +1 to −1 were calculated, in a supercell of 48 atoms whose images lie 9.5 Å apart. There, at one mean-value k-point, away from Γ, VASP relaxed eleven defect structures with PBEsol, and then, with r²SCAN, the best at each charge that the defect held. A relaxation stops, often at its first step in the second functional, once it is predicted to gain under 4 meV more in the first or 8 meV in the second, and that gain is counted. One that runs out of steps may have up to 50 meV left. The size correction (after Kumagai and Oba) uses a static permittivity of 15.9 to 19.2 by axis.", "VASP then ran HSE06 on four of the defect's structures and on the perfect cell, with the atoms held. Those are the states that were stable in r²SCAN or might become so, and the hybrid hasn't tested any other charge. The valence-band top is the perfect cell's highest level, moved by r²SCAN's step from its k-point to the true top, and the gap of 3.9 eV is HSE06's by our DFT code. These values leave out spin–orbit coupling, which hardly changes the ground state's gap.", "Only its likeliest places were calculated, so a lower one may have been missed. Only the nearest neighbours are listed, so longer bonds may be left out.", "The remaining notes are on the crystal's structure and ground state.", "The gap in r²SCAN is typically 20 to 30% too narrow, by our tests."], "caution": "Some of these results are doubtful; see the notes after them.", "values": {"host_band_gap_eV": 3.94, "stable_charges": [1, -1], "transition_levels": [{"charges": "+1/-1", "above_valence_band_eV": 3.06, "below_conduction_band_eV": 0.88}]}, "structure": {"cell": {"a": 6.759, "b": 6.889, "c": 6.605}, "sites": [["Ca", "2a", 0, 0, 0], ["Zr", "4l", 0, 0.5, 0.2442], ["Te", "2d", 0, 0, 0.5], ["O", "4i", 0, 0.3204, 0], ["O", "4j", 0, 0.285, 0.5], ["O", "8o", 0.195, 0, 0.2894]], "relaxed_in": "r²SCAN", "starting_structure": "a calculated one from the Alexandria database"}, "ground_state": {"method": "r²SCAN", "program": "our DFT code", "energy_above_hull_meV_per_atom": 63, "magnetic_order": "none"}, "notes_on_the_results": {"notes": ["As the Fermi level rises through the gap, the defect's charge goes from +1 to −1. (+1/−1) lies 3.06 eV above the valence-band top and 0.88 eV below the conduction-band bottom. It takes more than one electron at once (negative U), and there the charge 0 lies 0.47 eV higher.", "Counting from the valence-band top, the study from r²SCAN's energies, in the same gap, has (+1/−1) at 3.14 eV.", "At a charge of +1, it has 1 O at 1.03 Å. At a charge of −1, it has 1 O at 0.99 Å, and one O atom has moved 0.9 Å towards it.", "HSE06 often makes so wide a gap too narrow, by a few tenths of an eV or, in the widest, by over 2 eV, so levels may lie further from one edge or both than is given, and one just inside the true gap may be missed."], "on_the_method": {"known_error": "This sort of defect wasn't checked systematically, but donors' levels deeper than 0.1 eV were 0.3 eV from measured ones on average, and anion vacancies' 0.5 eV."}}, "run_times": {"this_property": ["Our DFT code, r²SCAN single point (12 atoms, 72 k-points): 8 s on 4 vCPUs (Intel Xeon).", "Our DFT code, HSE06 single point (12 atoms, 64 k-points): 36 s on 16 vCPUs (Intel Xeon).", "Our DFT code, r²SCAN single point with band energies (12 atoms, 108 k-points, bands at 4 k-points): 10 s on 4 vCPUs (Intel Xeon).", "Our DFT code, r²SCAN DFPT Γ-point phonons, permittivity and Born charges with their ground state (12 atoms, 72 k-points, further k-points of its own for the field's response): 27 s on 16 vCPUs (AMD EPYC).", "pydefect, finite-size charge corrections, 20 runs: 2 to 3 s each on 4 vCPUs (AMD EPYC), summing to 52 s.", "Its runs, timed or not, include those on the perfect crystal, and the semilocal search for the defect's structures."]}}